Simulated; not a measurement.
{"formula": "CaPt", "space_group": "P6_3/mmc", "property": "electric field gradients and quadrupole couplings", "method": {"name": "r²SCAN", "program": "dft", "known_error": "These runs use's own PAW data, which differ from the ground state's."}, "notes": ["The gradients are for atoms at rest. Vzz is the tensor's principal value of largest size. A coupling is the size of eQVzz/h, for the isotope's tabulated quadrupole moment Q (Stone, IAEA, INDC(NDS)-0833, 2021).", "Spin–orbit coupling is left out, which can move the gradients at and beside Pt. In our tests it moved some heavy elements' by next to nothing, and Bi's in Bi₂Se₃ by over half.", "We haven't compared a gradient at Pt with measurement, so the known error doesn't cover it."], "caution": "Some of these results are doubtful; see the notes after them.", "values": {"sites": {"Ca": {"Vzz_1e21_V_per_m2": 2.69, "asymmetry": 0.0, "isotope": "43Ca", "quadrupole_coupling_size_MHz": 2.66, "highest_NQR_line_MHz": 0.57}, "Pt": {"Vzz_1e21_V_per_m2": -38.6, "asymmetry": 0.0, "Vzz_axis": "along c (towards a neighbouring Pt)"}}}, "structure": {"cell": {"a": 4.543, "c": 5.387}, "sites": [["Ca", "2c", "1/3", "2/3", 0.25], ["Pt", "2a", 0, 0, 0]], "relaxed_in": "r²SCAN", "starting_structure": "a calculated one from the Open Quantum Materials Database"}, "ground_state": {"method": "r²SCAN", "program": "dft", "energy_above_hull_meV_per_atom": 0, "magnetic_order": "none"}, "notes_on_the_results": {"notes": ["By Löwdin's projections in the DFT code, Pt's d orbitals hold 9.21 electrons, and dxy + dx²−y² − (dxz + dyz)/2 − dz² is +0.13, with z along the axis of Vzz. These counts move charge from anions to cations, so they compare only between sites with like neighbours, and to about 0.03 electron. A positive imbalance makes Vzz more positive, but uneven p orbitals, which aren't counted, often outweigh it.", "The gradient at Pt is what is left of large parts that cancel.", "At Ca, a coarser mesh of k-points may change the gradient by up to a quarter, or by 0.04 × 10²¹ V/m² where it is small.", "The remaining notes are on the crystal's structure and ground state.", "Learned potentials relaxed some other structures of this formula and put them higher, and DFT didn't calculate them, so one may still be lower."]}, "run_times": {"this_property": ["r²SCAN single point with electric field gradients (4 atoms, 13,125 k-points): 60 s on 4 vCPUs (Intel Xeon).", "r²SCAN single point with electric field gradients on a coarser k-mesh as a check (4 atoms, 4,860 k-points): 42 s on 4 vCPUs (Intel Xeon).", "r²SCAN single point (4 atoms, 2,925 k-points): 13 s on 4 vCPUs (AMD EPYC).", "Together these used 7.7 vCPU-minutes."]}}